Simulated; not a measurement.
{"formula": "Ba3Al2Sn2", "space_group": "Immm", "property": "vacancy", "of": {"defect": "Sn vacancy", "charge": 0}, "method": {"name": "r²SCAN supercell, relaxed in a fixed cell", "program": "dft", "known_error": "In 25 pure metals the vacancy's energy was 0.3 eV from the measured one on average and up to 1.1 eV off; no alloy or metallic compound was checked, and of magnetic compounds only two oxides, whose O vacancies were 0.3 and 0.9 eV too high."}, "notes": ["It is in a supercell of 56 atoms that repeats every 10.6 Å.", "Its cell was run without spin, so no moment was looked for.", "In the compound the chemical potential of Sn is at most its element's, and wherever it is lower, the vacancy costs less by as much.", "The values leave out spin–orbit coupling."], "values": {"formation_energy_with_its_atom_put_in_its_element_eV": 2.93, "the_same_with_no_atom_moved_eV": 2.99, "element_as": "grey Sn (space group Fd-3m)", "change_of_net_moment_muB": null}, "structure": {"cell": {"a": 4.614, "b": 5.286, "c": 20.721}, "sites": [["Ba", "2a", 0, 0, 0], ["Ba", "4j", 0.5, 0, 0.182], ["Al", "4i", 0, 0, 0.4385], ["Sn", "4j", 0.5, 0, 0.3644]], "relaxed_in": "r²SCAN", "starting_structure": "a measured one from the Crystallography Open Database"}, "ground_state": {"method": "r²SCAN", "program": "dft", "energy_above_hull_meV_per_atom": 0, "magnetic_order": "none"}, "notes_on_the_results": {"notes": ["Relaxing moves the nearest atoms: 2 Al by 0.05 Å inwards.", "A learned potential (PET-OMat) gave DFT its first guess, and found no other low minimum by pushing the atoms around this vacancy."]}, "run_times": {"this_property": ["The learned potential PET-OMat, relaxations of a supercell with a vacancy (55 atoms, 1 defect position): 25 s on 16 vCPUs (AMD EPYC).", "r²SCAN relaxation in a fixed cell, 2 runs (12 k-points, 4 steps): 44 s (56 atoms) and 45 s (55 atoms) on 16 vCPUs (AMD EPYC).", "r²SCAN single point, 3 runs: from 25 s (55 atoms, 12 k-points) to 2.1 min (55 atoms, 108 k-points) on 16 vCPUs (AMD EPYC), summing to 3.0 min.", "r²SCAN single point (7 atoms, 96 k-points): 12 s on 4 vCPUs (AMD EPYC).", "Together these used 78 vCPU-minutes.", "Its runs, timed or not, include those on the perfect crystal, but not any shared ones behind its element's energy."]}}